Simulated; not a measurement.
{"formula": "Ti8In4CN3", "space_group": "P-3m1", "property": "orbital make-up of the electronic states", "method": {"name": "r²SCAN, with Löwdin's projections of the states", "program": "our DFT code", "known_error": "In our tests on 61 crystals, our DFT code and VASP agreed within 0.05 eV on a centre and 1 point on a share nine times in ten, but another choice of orbitals often changes a share by 10 to 60% of itself, and typically moves a centre by 0.1 eV, or by 0.3 for an early metal's d and 0.7 for a metal's p."}, "notes": ["Our DFT code projects the states on free atoms' orbitals, made orthogonal by Löwdin's method, and our own script averages over energy, so counts and shares are approximate.", "A shell's centre is the mean energy of the middle 80% of its filled states, over all its element's atoms, and its marks are the means around their 10% and 90% points. Its count includes its share of the bonds, so a formally empty shell has one too.", "What a shell has below the lowest energy that is counted, as in the 2s bands of N, O and F, is left out, so its count can be short.", "Energies are from the Fermi level, and states are counted down to −12 eV, or −17 for In 5s. A shell may have gaps between its marks, so its centre is a mean and needn't be a level. Weight in a distant band can pull a mark far out, and the centre too.", "Densities of states are of both spins, and are converged to about 5%, except beside narrow peaks and in dips. Those at the Fermi level are averaged over about 0.1 eV, so beside a steep edge they take in its tail.", "The rest of the states lies in shells that aren't named, such as most elements' outer s, or in no orbital, as between the atoms. Most metals' empty p shells aren't projected on, so their neighbours' counts and shares take in part of that weight.", "These states are calculated without spin–orbit coupling, which would split In 5p."], "structure": {"cell": {"a": 3.096, "c": 27.961}, "sites": [["Ti", "2d", "1/3", "2/3", 0.04], ["Ti", "2d", "1/3", "2/3", 0.2121], ["Ti", "2d", "1/3", "2/3", 0.5394], ["Ti", "2d", "1/3", "2/3", 0.7098], ["In", "2d", "1/3", "2/3", 0.3754], ["In", "2d", "1/3", "2/3", 0.8735], ["C", "1a", 0, 0, 0], ["N", "1b", 0, 0, 0.5], ["N", "2c", 0, 0, 0.2509]], "relaxed_in": "r²SCAN", "starting_structure": "a calculated one, made by putting other elements into a structure from the Materials Project or the Crystallography Open Database and relaxing it with the learned potential PET-OMat"}, "values": {"filled_shells": {"Ti 3d": {"electrons_per_atom": 2.7, "centre_eV": -2.5, "lower_mark_eV": -6.0, "upper_mark_eV": -0.4}, "In 5s": {"electrons_per_atom": 1.1, "centre_eV": -5.89, "lower_mark_eV": -9.1, "upper_mark_eV": -2.3}, "In 5p": {"electrons_per_atom": 2.3, "centre_eV": -3.22, "lower_mark_eV": -7.4, "upper_mark_eV": -1.2}, "C 2p": {"electrons_per_atom": 3.4, "centre_eV": -3.65, "lower_mark_eV": -4.9, "upper_mark_eV": -2.6}, "N 2p": {"electrons_per_atom": 4.1, "centre_eV": -5.69, "lower_mark_eV": -6.8, "upper_mark_eV": -4.9}}, "states_at_the_fermi_level_per_eV_per_atom": 0.54, "mean_states_per_eV_per_atom_in_ranges_from_the_fermi_level": {"−1.5 to 0 eV": 0.45, "−0.3 to 0 eV": 0.39, "0 to 0.3 eV": 0.59, "0 to 1.5 eV": 0.74}, "shares_at_the_fermi_level_percent": {"Ti 3d": 87, "In 5p": 6, "N 2p": 1, "In 5s": 1, "the rest": 5}, "states_at_the_fermi_level_per_eV_per_atom_of_its_element": {"Ti 3d": 0.94, "In 5s": 0.014, "In 5p": 0.13, "C 2p": 0.023, "N 2p": 0.031}}, "ground_state": {"method": "r²SCAN", "program": "our DFT code", "energy_above_hull_meV_per_atom": 0, "magnetic_order": "none"}, "notes_on_the_results": {"notes": ["Within 1.5 eV of the Fermi level the density of states, per eV and atom and averaged over about 0.1 eV, is highest (1.01) at +1.20 eV. Within 1.5 eV of the Fermi level it is lowest (0.29) at −0.40 eV."]}, "run_times": {"this_property": ["Our DFT code, r²SCAN single point with density of states (16 atoms, 507 k-points, 1,728-point k-mesh for the density of states): 31 s on 16 vCPUs (AMD EPYC)."]}}